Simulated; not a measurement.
{"material": "LiPd", "space_group": "Pm-3m (221)", "method": "Plane-wave PAW DFT in our DFT code, on a perfect, fully ordered crystal, which may really be disordered, or stable only at another pressure or temperature. The main method, r²SCAN, relaxed it at 0 K within its space group, and searched its primitive cell for a lower electronic or magnetic state. Its Fermi surface is in r²SCAN, PBEsol, LAK (the meta-GGA of Lebeda, Aschebrock and Kümmel), HSE06 and r²SCAN with spin–orbit coupling, all from that structure and any moments, with no further search. Spin–orbit coupling is left out unless it's named. The interpolated bands were cut into sheets at a row of energies, for a thermal mean at 295 K, and Chambers's formula was summed over the electrons' semiclassical orbits on them, without magnetic breakdown. Except in any section on phonons, the scattering isn't calculated. Every state is assumed to have either the same mean free path λ or the same relaxation time, whose size then cancels from the weak-field Hall coefficient.", "definitions": "The Hall tensor R is that of E = (R B) × J, and is negative for electrons. Its mean is a third of its trace. The Hall density is 1/|eR|, from that mean, and counts the carriers only for a single round pocket. ρλ is the resistivity times an equal path, and its mean is that of the mean conductivity. The Hall mobility is the size of the mean R over the mean resistivity, so in an anisotropic metal it mixes directions. It's left out where the anisotropy is extreme, or puts it above the mobility for every choice of axes. The ballistic conductance is per area of the named plane. x lies along a, y in the plane of a and b, and z at right angles to both.", "tests": "Our tests, as shares of a Hall tensor's largest component (or of 0.5e-10 m³/C, if that is more), for assumed scattering: in the main method, finer meshes and sheets moved about 4,000 metals' tensors at 0 K by a median 0.3%, about one in 100 by over 10%, and the worst by 56%. Our own sum over the triangles stands in for the orbits where the usual sheets failed, where ρλ differs over tenfold between directions, or where the tensors at 0 and 295 K lie very far apart. In PBEsol, VASP with BoltzTraP2 repeated 131 cells of up to 8 atoms within a median 2.5% for equal paths and 5% for equal times, though a tenth were over about 20% off, and the worst 73%. The finer settings moved the mean transverse magnetoresistance at 100 T nm by a median 0.3% of itself and up to 20%, where it's over 0.001%. HSE06's k-mesh is twice as coarse as the others', and neither it nor the phonons' meshes were tested.", "lab_check": "Our Hall coefficients missed their lab check, which was fixed beforehand for equal paths. In 15 nonmagnetic compounds at room temperature, two of them silicides and none an aluminide, the main method's differed from the measured ones by a median 59%, with one sign wrong, and 5 of 14 elements' signs were wrong too. For equal times the compounds' differed by 57%, with no sign wrong. With the phonons' own scattering they differed by 39%, with no sign wrong, in the 14 that gave a value. Most of the measurements are of films or were read off figures, and three doubtful ones were left out. Other studies of three of our worst misses, which we looked for only afterwards, differ from those used by up to tenfold and lie nearer to ours, so these figures may overstate our errors up to twofold.", "series": ["The Li–Pd system: Hall coefficients", "Crystals in Pm-3m with 1 Pd and 1 X in the primitive cell: Hall coefficients", "Crystals in Pm-3m with 1 Li and 1 X in the primitive cell: Hall coefficients"], "with_the_phonons'_scattering": {"method": "The linearised Boltzmann equation was solved at 295 K, at each functional's own 0 K lattice and without spin–orbit coupling, with harmonic phonons and their couplings from density-functional perturbation theory. It leaves out thermal expansion, anharmonicity, defects and all other scattering. The mean free path is ρλ over the resistivity, averaged over three axes.", "by_method": {"r²SCAN": {"Hall_coefficient_1e-10_m3_C": -1.07, "resistivity_uohm_cm": 2.66, "mean_free_path_nm": 38.6, "Hall_mobility_cm2_V_s": 40.0, "cell_lengths_A": [2.959, 2.959, 2.959]}, "PBEsol": {"Hall_coefficient_1e-10_m3_C": -0.724, "resistivity_uohm_cm": 3.33, "mean_free_path_nm": 27.1, "Hall_mobility_cm2_V_s": 22.0, "cell_lengths_A": [2.938, 2.938, 2.938]}, "RPBE": {"Hall_coefficient_1e-10_m3_C": -1.23, "resistivity_uohm_cm": 3.09, "mean_free_path_nm": 35.7, "Hall_mobility_cm2_V_s": 40.0, "cell_lengths_A": [3.036, 3.036, 3.036]}}, "the_resistivity's_lab_check": "This method missed its lab check. At room temperature the main method differed from the measured phonon-limited resistivities of 10 compounds by a factor of 1.6 on average (7 too low). Studies of one compound can differ by 70%. It differed from 16 less certain values, most of which include defects' resistance, by a factor of 1.9 on average (15 too low)."}, "Hall_coefficient_at_295_K_for_assumed_scattering_1e-10_m3_C": {"r²SCAN": {"equal_mean_free_paths": -0.895, "equal_relaxation_times": -1.45}, "PBEsol": {"equal_mean_free_paths": 0.025, "equal_relaxation_times": -1.31}, "LAK": {"equal_mean_free_paths": -1.56, "equal_relaxation_times": -1.49}, "HSE06": {"equal_mean_free_paths": -1.57, "equal_relaxation_times": -1.49}, "r²SCAN with spin–orbit coupling": {"equal_mean_free_paths": -0.864, "equal_relaxation_times": -1.44}}, "its_mean_for_equal_paths": {"sign": "It's within 0.05e-10 m³/C of zero in at least one method, so its sign is unsure.", "range_across_methods_1e-10_m3_C": 1.59, "as_percent_of_their_mean_size": 160.0}, "from_that_mean": {"r²SCAN": {"sign": "as of electrons", "Hall_density_1e22_per_cm3": 6.98, "Hall_density_per_atom": 0.904, "Hall_mobility_for_each_nm_of_path_cm2_V_s": 0.867}, "LAK": {"sign": "as of electrons", "Hall_density_1e22_per_cm3": 3.99, "Hall_density_per_atom": 0.518, "Hall_mobility_for_each_nm_of_path_cm2_V_s": 1.45}, "HSE06": {"sign": "as of electrons", "Hall_density_1e22_per_cm3": 3.99, "Hall_density_per_atom": 0.516, "Hall_mobility_for_each_nm_of_path_cm2_V_s": 1.44}, "r²SCAN with spin–orbit coupling": {"sign": "as of electrons", "Hall_density_1e22_per_cm3": 7.23, "Hall_density_per_atom": 0.937, "Hall_mobility_for_each_nm_of_path_cm2_V_s": 0.838}}, "by_band_in_r²SCAN_for_equal_paths": {"about": "The bands near the Fermi level, upwards in energy, but for those with next to no part. Two that a screw axis sticks together on a face of the zone count as one.", "bands": [{"percent_of_the_conductivity": 0.2, "part_of_the_mean_Hall_coefficient_1e-10_m3_C": 0.049}, {"percent_of_the_conductivity": 3.8, "part_of_the_mean_Hall_coefficient_1e-10_m3_C": 0.481}, {"percent_of_the_conductivity": 95.9, "part_of_the_mean_Hall_coefficient_1e-10_m3_C": -1.42}]}, "magnetoresistance": {"about": "The rise of the resistivity in a field, in % and to no finer than 0.001, for equal paths. It depends only on the field times the path. A mean is over fields and currents along x, y and z. These values have no lab check.", "transverse_mean": {"r²SCAN": {"100 T nm": 0.22, "1000 T nm": 4.1}, "PBEsol": {"100 T nm": 0.42, "1000 T nm": 9.2}, "LAK": {"100 T nm": 0.033, "1000 T nm": 1.4}, "HSE06": {"100 T nm": 0.032, "1000 T nm": 1.4}, "r²SCAN with spin–orbit coupling": {"100 T nm": 0.23, "1000 T nm": 4.2}}, "longitudinal_mean": {"r²SCAN": {"100 T nm": 0.023, "1000 T nm": 0.65}, "PBEsol": {"100 T nm": 0.042, "1000 T nm": 0.9}, "LAK": {"100 T nm": 0.009, "1000 T nm": 0.53}, "HSE06": {"100 T nm": 0.008, "1000 T nm": 0.47}, "r²SCAN with spin–orbit coupling": {"100 T nm": 0.022, "1000 T nm": 0.65}}}, "Fermi_surface": {"r²SCAN": {"rho_lambda_1e-16_ohm_m2": 10.3, "mean_speed_1e5_m_s": 10.9, "ballistic_conductance_1e15_S_m2": {"(001)": 0.696, "(110)": 0.727, "(111)": 0.773}}, "PBEsol": {"rho_lambda_1e-16_ohm_m2": 9.34, "mean_speed_1e5_m_s": 9.47, "ballistic_conductance_1e15_S_m2": {"(001)": 0.77, "(110)": 0.804, "(111)": 0.849}}, "LAK": {"rho_lambda_1e-16_ohm_m2": 10.8, "mean_speed_1e5_m_s": 11.4, "ballistic_conductance_1e15_S_m2": {"(001)": 0.667, "(110)": 0.692, "(111)": 0.736}}, "HSE06": {"rho_lambda_1e-16_ohm_m2": 10.8, "mean_speed_1e5_m_s": 12.8, "ballistic_conductance_1e15_S_m2": {"(001)": 0.667, "(110)": 0.69, "(111)": 0.732}}, "r²SCAN with spin–orbit coupling": {"rho_lambda_1e-16_ohm_m2": 10.3, "mean_speed_1e5_m_s": 10.8, "ballistic_conductance_1e15_S_m2": {"(001)": 0.698, "(110)": 0.728, "(111)": 0.772}}}, "at_0_K": {"Hall_coefficient_1e-10_m3_C": {"r²SCAN": {"equal_mean_free_paths": -0.956, "equal_relaxation_times": -1.48}}, "largest_change_of_a_component_with_finer_meshes_and_sheets_in_r²SCAN": {"equal_mean_free_paths": {"1e-10_m3_C": 0.006, "percent_of_the_largest_component": 0.6}, "equal_relaxation_times": {"1e-10_m3_C": 0.001, "percent_of_the_largest_component": 0.1}}}, "copper_calculated_likewise": {"Hall_coefficient_at_295_K_1e-10_m3_C": {"with_the_phonons'_scattering": {"r²SCAN": -0.399, "PBEsol": -0.389, "RPBE": -0.477}, "equal_mean_free_paths": {"r²SCAN": -0.357, "PBEsol": -0.358, "LAK": -0.35, "HSE06": -0.375}, "equal_relaxation_times": {"r²SCAN": -0.452, "PBEsol": -0.453, "LAK": -0.444, "HSE06": -0.472}}, "transverse_magnetoresistance_at_100_T_nm_percent": {"r²SCAN": 0.027, "PBEsol": 0.027, "LAK": 0.027, "HSE06": 0.028}}, "structure_in_r²SCAN": {"conventional_cell": {"lengths_A": [2.9594, 2.9594, 2.9594], "angles_deg": [90.0, 90.0, 90.0]}, "primitive_vectors_A": [[2.9594, 0.0, 0.0], [0.0, 2.9594, 0.0], [0.0, 0.0, 2.9594]], "fractional_sites": [["Li", 0.0, 0.0, 0.0], ["Pd", 0.5, 0.5, 0.5]]}, "run_times": ["r²SCAN relaxation of the crystal, with a search for lower electronic states, in our DFT code (2 atoms): 14 s on 32 vCPUs (AMD EPYC).", "r²SCAN Fermi sheets at 295 K, with their orbits in a magnetic field, in our DFT code (2 atoms): 41 s on 16 vCPUs (Intel Xeon).", "r²SCAN Fermi sheets at 0 K, with their orbits in a magnetic field, in our DFT code, 2 runs (2 atoms): 5 s each on 16 vCPUs (AMD EPYC).", "PBEsol Fermi sheets at 295 K, with their orbits in a magnetic field, in our DFT code (2 atoms): 18 s on 16 vCPUs (AMD EPYC).", "LAK Fermi sheets at 295 K, with their orbits in a magnetic field, in our DFT code (2 atoms): 9 s on 16 vCPUs (AMD EPYC).", "HSE06 Fermi sheets at 295 K, with their orbits in a magnetic field, in our DFT code (2 atoms): 9 s on 16 vCPUs (AMD EPYC).", "r²SCAN with spin–orbit coupling Fermi sheets at 295 K, with their orbits in a magnetic field, in our DFT code (2 atoms): 69 s on 16 vCPUs (AMD EPYC 9755).", "r²SCAN phonons and their Hall coefficient, in our DFT code (2 atoms): 81 s on 32 vCPUs (AMD EPYC).", "PBEsol relaxation of the crystal, with a search for lower electronic states, in our DFT code (2 atoms): 14 s on 32 vCPUs (AMD EPYC 9755).", "PBEsol phonons and their Hall coefficient, in our DFT code (2 atoms): 102 s on 32 vCPUs (Intel Xeon).", "RPBE relaxation of the crystal, with a search for lower electronic states, in our DFT code (2 atoms): 12 s on 32 vCPUs (AMD EPYC).", "RPBE phonons and their Hall coefficient, in our DFT code (2 atoms): 57 s on 32 vCPUs (AMD EPYC)."]}